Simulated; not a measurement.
{"film": "amorphous InGaZnO₄", "defect": "an oxygen vacancy", "method": "Plane-wave PAW DFT in VASP 6.6.1, with the potentials In_d, Ga_d_GW, Zn, O and H, at 450 eV, in a periodic amorphous cell of about 72 metal atoms, made self-consistent at the one k-point (¼, ¼, ¼). Each run begins with a rough one in PBEsol, which in a charged cell gives a BRMIX warning, as it starts from neutral atoms. Every run is a single point at a structure that r²SCAN relaxed in our DFT code, in a cell that a learned potential had quenched. A defect's structure is a minimum from a search about one site. It needn't be the lowest there, nor its charge the stable one. The cell has one defect for about 100 O, and a uniform background cancels any charge. Its O are matched to the perfect film's by the least movement, which also names any vacant site, and a distance from the defect is from the nearest of that site and its H. r²SCAN and LAK are meta-GGAs, and HSE06 is a screened hybrid. A quadrupole coupling, as NMR sees it, is C_Q = eQV_zz/h, where V_zz is the largest principal value in size of the electric field gradient at the nucleus, with the atoms at rest and no spin. η is that tensor's asymmetry, from 0 to 1, and near 1 the sign of C_Q means little. Q is 2.85783 for ²H, −25.58 for ¹⁷O, 772 for ¹¹⁵In, 107 for ⁷¹Ga and 122 for ⁶⁷Zn, in mb (Pyykkö, Mol. Phys. 116, 1328, 2018), the last good to 8%. The cores are frozen, so their polarisation is left out. The atoms described are any H, any hydroxyl's O, the nearest metal to any H on metal and, where electrons are trapped, the nearby metal or pair of metals whose spheres gain most s electrons in r²SCAN. Beside an H, those must also match the metals that hold the electrons in our DFT code. If that leaves no O or no metal, the most changed one is added, which is that within 4 Å whose 1s level the defect moves most, up or down. In, Ga and Zn count as bonded to O within 2.65, 2.35 and 2.5 Å, and to H within 2.45, 2.2 and 2.25, and H to O within 1.3.", "film's_making": "The film is modelled by 8 cubic, periodic and stoichiometric cells of 168 atoms, with no surface and no hydrogen of their own. A learned potential cooled each from a melt, at 10 K/ps from 1,900 to 700 K, at no pressure. r²SCAN relaxed the cells to zero pressure, though a cube keeps a shear stress of about 1 GPa, and aged them: it put a vacancy (neutral, and +2) or a proton at each O, or a hydride beside each metal atom, relaxed, undid that and relaxed again, and kept any form that was over 0.04 eV lower with no O–O or metal–metal bond. A wider search can still find lower ones. A sputtered or ALD film isn't made so, and its structure may differ.", "known_errors": "Against PySCF's r²SCAN with all electrons in 11 small molecules, the gradients at In, Ga and Zn were on average 10 to 12% too small with the usual potentials, and 2 to 4% with semicore ones, which free the next s and p shells. With either they were about 4% too small at O, and 3% too large at H. In four cells of amorphous InGaZnO₄, semicore potentials raised In's by 10%, Ga's by 9% and Zn's by 4%. No value here is corrected for that. In five defects' cells with the usual potentials, a cutoff of 600 eV or four k-points moved an element's in r²SCAN by under 1% on average. No larger cell was tried, and no second code has repeated a film.", "lab_check": "Against seven measured couplings of Zn, Ga and O in crystalline oxides and hydroxides, r²SCAN's median miss was 20%, which misses our bar of 15%, LAK's 20% and HSE06's 18%. r²SCAN's were 20 to 26% too small at three Ga, 43% at the one Zn, and up to 17% too large at three O. With semicore potentials, which we tried afterwards, its median miss was 18%. We found none at In or H, or in a film.", "series": "Quadrupole couplings: oxygen vacancies in amorphous InGaZnO₄", "cell": {"name": "cell 3, site 113", "atoms_with_no_defect": "In24 Ga24 Zn24 O96", "side_Å": 12.92, "film's_density_g/cm³": 5.84}, "charge": "+2", "metals_about_the_vacant_site_in_the_perfect_film": "InGa2", "atoms_within_4_Å_of_the_defect_or_described_below,_by_their_numbers_in_this_cell,_xyz_in_Å": "the vacant site: 0.00 0.00 0.00; In 16: 1.88 0.69 0.52; O 146: 1.34 -1.48 0.62; Ga 29: 0.00 1.18 -2.33; O 97: 1.63 1.50 -1.45; Ga 46: -0.18 -2.58 0.82; O 158: -1.25 2.04 -1.30; O 160: -1.54 1.50 1.71; O 134: -1.11 -1.53 1.99; Ga 33: -2.33 1.49 0.07; O 107: 0.00 -0.62 -2.76; Zn 67: 0.20 1.22 2.73; O 81: 1.09 2.51 1.45; O 127: -3.28 -0.01 -0.38; O 113: -0.74 -3.14 -0.89; O 102: 2.11 0.29 2.60; Zn 51: -1.24 -2.15 -2.42; In 7: 2.43 -1.78 2.43; O 73: 3.85 0.80 -0.08", "about_this_form": ["The film doesn't go back once this defect is undone, so its changes include a lasting rearrangement."], "nuclei": [{"nucleus": "¹⁷O of atom 107", "is": "the most changed O within 4 Å", "neighbours_(and_how_many_O_each_metal_has)": "Ga at 1.85 Å (4 O), Ga at 1.86 Å (4 O), Zn at 2.00 Å (4 O)", "from_the_defect_Å": 2.83, "in_the_perfect_film": "Ga at 1.87 Å (4 O), Ga at 1.93 Å (4 O), Ga at 1.93 Å (4 O)", "moved_from_there_Å": 0.36, "in_the_perfect_film_in_r²SCAN": {"C_Q_MHz": 5.22, "η": 0.27}, "C_Q_MHz": {"r²SCAN": 5.17, "LAK": 4.81, "HSE06": 5.37}, "η": {"r²SCAN": 0.77, "LAK": 0.8, "HSE06": 0.78}}, {"nucleus": "¹¹⁵In of atom 7", "is": "the most changed metal within 4 Å", "neighbours": "O at 2.04, 2.08, 2.11, 2.14 and 2.19 Å; nearest metal Ga at 2.93 Å", "from_the_defect_Å": 3.88, "in_the_perfect_film": "O at 2.07, 2.12, 2.12, 2.21 and 2.24 Å; nearest metal Ga at 3.03 Å", "moved_from_there_Å": 0.78, "in_the_perfect_film_in_r²SCAN": {"C_Q_MHz": 281, "η": 0.21}, "C_Q_MHz": {"r²SCAN": 318, "LAK": 313, "HSE06": 334}, "η": {"r²SCAN": 0.27, "LAK": 0.29, "HSE06": 0.26}}], "other_atoms_within_4_Å": {"columns": "the atom (and its neighbours), its distance from the defect in Å, C_Q in MHz in the perfect film in r²SCAN, the same here in r²SCAN, LAK and HSE06, and η here in r²SCAN", "rows": ["In 16 (5 O) 2.07 168 -176 -173 -186 0.87", "O 146 (In2Ga, was InGa2) 2.09 4.11 5.69 5.35 5.92 0.79", "Ga 29 (4 O) 2.61 10.7 12.4 12.3 13.0 0.53", "O 97 (InGaZn2) 2.64 -2.04 2.27 2.09 2.40 0.54", "Ga 46 (4 O) 2.71 30.0 25.8 25.7 26.6 0.31", "O 158 (Ga3) 2.72 4.71 4.77 4.54 4.91 0.80", "O 160 (InGaZn) 2.74 5.20 5.96 5.60 6.16 0.46", "O 134 (Ga2, was InGaZn) 2.74 -5.57 -6.16 -5.78 -6.43 0.31", "Ga 33 (4 O) 2.77 20.8 26.6 26.7 27.8 0.24", "Zn 67 (4 O) 2.99 17.7 31.4 32.1 31.6 0.63", "O 81 (InZn3, was InZn2) 3.10 5.05 -3.86 -3.67 -4.06 0.73", "O 127 (GaZn2) 3.30 5.16 4.84 4.52 4.99 0.08", "O 113 (InGaZn2) 3.35 -3.41 -3.04 -2.85 -3.13 0.20", "O 102 (In3Zn) 3.36 1.67 -2.74 -2.57 -2.90 0.84", "Zn 51 (4 O) 3.46 29.4 31.6 32.2 32.0 0.75", "O 73 (InGaZn) 3.93 4.97 -4.32 -4.01 4.56 0.99"]}, "run_times": ["r²SCAN ground state, with core levels and field gradients, in VASP, 2 runs (167 to 168 atoms): 440 to 592 s each on 16 vCPUs (AMD EPYC, Intel Xeon).", "LAK ground state, with core levels and field gradients, in VASP (167 atoms): 817 s on 16 vCPUs (AMD EPYC).", "HSE06 ground state, with core levels and field gradients, in VASP (167 atoms): 3,506 s on 16 vCPUs (AMD EPYC)."]}